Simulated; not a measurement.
{"step": "Cu(hfac)(cod)* → Cu(hfac)* + cod*", "covered_by": "CH3*, 7 in the cell, or 3.8 a nm²", "abbreviations": {"cod": "1,5-cyclooctadiene, C8H12", "hfac": "hexafluoroacetylacetonate, C5HO2F6"}, "face": "θ-CuAl₂(001)", "about": "Part of a network of reactions for the thermal atomic layer deposition of CuAl2 on itself. The slab was cut from the crystal at rev-vdW-DF2's lattice (a = 6.044, c = 4.870 Å), and is 7.1 Å thick, with its lowest 55% of atoms held and Al outermost. In rev-vdW-DF2 it had the lowest surface energy of 29 endings of 9 low-index faces that aren't polar, each in its smallest cell, at chemical potentials midway between those of the film's equilibria with its two neighbouring solids. In rev-vdW-DF2's tests of this slab with Cl, CO and an adatom, a finer k-mesh than the energies' moved an energy of adsorption by up to 0.07 eV (5.8%), a wider cell (where the site was the same) by 0.02 eV (1.8%), and more held layers by 0.10 eV (8.0%), where the percentages are of those energies' mean size. The film is taken to be this form of the crystal, though it may grow in another, or be amorphous.", "method": "Plane-wave PAW DFT in our DFT code. rev-vdW-DF2 made the structures and vibrations, from starts that learned potentials proposed, and r²SCAN+rVV10, optB88-vdW and RPBE are single points on those structures. optB88-vdW is close kin to rev-vdW-DF2, so their agreement shows little. RPBE has no dispersion, so it binds large fragments too weakly, to the slab and to each other. A star marks what is adsorbed. Energies are electronic, with no zero-point energy unless they say so. PET-MAD ran with D3 dispersion. The slab is Al80Cu30, with its lowest 60 atoms held, in a cell of 1.83 nm² by 27.5 Å, with a dipole correction. Its k-mesh is 2×2 shifted for structures and 3×3 for energies, which are extrapolated from a Gaussian smearing of 0.2 eV. Each energy had a search for lower electronic states. rev-vdW-DF2's also tested for a magnet, and the other methods have spin only where it found one. In a bond or a structure the slab's atoms are marked (s) and the layer's (l), and z is from the slab's highest atom under the layer alone. Atoms count as bonded within 1.22 times the sum of their covalent radii plus 0.1 Å, and hollows of different stacking aren't told apart. Wavenumbers are with the slab held still, so by the reduced mass the stretch of a bond to one of its atoms is too low, by up to about half where that atom is much the lighter. The layer is held still too, so the stretch of a heavy atom's bond to one of its light atoms can be several times too low. The layer's copies are spectators, and whatever the equation names is added to them. Every structure has that same count, which stay whole on the slab but are arranged anew, and its energy is taken against the layer alone, as its own search arranged it, which needn't be the lowest way. What is added can squeeze the spectators into the rest of a small cell, which can cost more than on a wide face at this coverage. Only a metal atom that is added, bare or in a complex, may bond to spectators, and not if one of its ligands is their like. Any other bond to one counts as another species, and so as another step. Whether such a layer would form, or last at a process's temperature, isn't tested here. Each reactant and product is at its lowest found, in a cell of its own with the whole layer. But Cu(hfac)(cod)* was sought by landing the free molecule, so a lower form may lie behind a barrier. A path may pass through such a form, and the values still count from the given one.", "the_layer_alone_in_rev-vdW-DF2": {"copies_by_their_bonds": {"C to 1 Al": 7}, "it_rebuilds_the_face": "It moves atoms of the slab by up to about 0.9 Å."}, "search": "The learned potential PET-MAD began 32 scans, tried tops in 64 further arrangements of the spectators, and refined the lowest. DFT tried 1 of its lowest paths, and a lower one may exist. Moves between sites, of the spectators too, are taken to be faster than the step.", "known_errors": ["Against 15 barriers of small molecules on Ru, Rh, Ir and NiAl, derived from measurements (three are those of functionals that match molecular beams, one of them RPBE), the mean absolute error was 0.41 eV (46% of the mean size) in rev-vdW-DF2, 0.50 (55%) in r²SCAN+rVV10, 0.35 (39%) in optB88-vdW and 0.16 (18%) in RPBE. On average rev-vdW-DF2 put the 7 from the gas 0.56 eV (77%) too low, the 5 splittings on the surface 0.29 eV (31%) too low and the 3 recombinations 0.28 eV (22%) too high. In rev-vdW-DF2, 29 differences between them of over 0.2 eV (0.87 on average) were 58% off, and 86% had the right sign. So rev-vdW-DF2 missed our pass mark (0.2 eV and 25%, with differences under 50% off and 85% right in sign). RPBE met it. Trends between faces are barely tested. No measured case had a halogen, a precursor or a large ligand, or was on Mo or a silicide.", "In all 26 whole reactions that were checked against tabulated enthalpies (of metal halides, carbonyls and RuO₄), all four methods put the way from the gaseous precursor to the film too far uphill, by a mean 1.6 to 1.9 eV a molecule (47% to 57% of the mean size). Their spread doesn't show this error, and how it's shared among the steps is unknown.", "That check is of clean faces. Among spectators only two values were checked, water's binding among O on Ru and CO's barrier to burning among O on Rh (with 0.44 of a layer, against the measured 0.5), and the mean absolute error was 0.18 eV (20% of the mean size) in rev-vdW-DF2, 0.33 (37%) in r²SCAN+rVV10, 0.18 (21%) in optB88-vdW and 0.27 (30%) in RPBE. These are too few for a pass.", "A lower arrangement may exist. A fragment that is no step's reactant has seldom had such a start.", "Of 161 random states and tops on covered faces, a search twice as long from another seed found one lower by over 0.1 eV for 29 (18%), by 1.12 eV at most, and only a higher one for 25. It found one for 1 of the 2 that had none.", "In 14 random cases with no spin in the narrower cells, VASP's r²SCAN+rVV10 gave the saddles' heights over their two ends within 0.008 eV of this program's on average (1.0% of their mean size), and 0.04 eV at worst."], "outcome": "The top is a saddle that was converged on DFT's forces, with a negative curvature along its mode. DFT relaxations from its two sides gave the structures before and after it. Those could stop at 0.05 eV/Å, so either may be a shelf and no true minimum.", "top_above_the_reactants_eV": {"covered": {"rev-vdW-DF2": 0.96, "r²SCAN+rVV10": 1.09, "optB88-vdW": 0.89, "RPBE": 0.82, "range": "0.27 eV, 29% of their mean size (0.20 eV without RPBE)"}}, "top_above_the_free_molecule_eV": {"covered": {"rev-vdW-DF2": -2.39, "r²SCAN+rVV10": -2.62, "optB88-vdW": -2.93, "RPBE": 0.54, "range": "3.47 eV, 164% of their mean size (0.54 eV without RPBE)", "signs": "differ, but only by RPBE's"}, "clean": {"r²SCAN+rVV10": -2.39, "optB88-vdW": -2.69, "RPBE": -0.22}}, "rise_of_the_top_from_the_clean_face_eV": {"r²SCAN+rVV10": -0.23, "optB88-vdW": -0.24, "RPBE": 0.76, "signs": "differ, but only by RPBE's"}, "entrance": "PET-MAD pressed the molecule through the layer onto the slab and lifted it off in several ways, and DFT relaxed only the highest point of the lowest one or two, with the height of its centre held and springs that keep its bonds from stretching far, which can raise it. A point whose layer then moved by over 0.8 Å is passed over, so the easiest way in may be lower. It lay 3.3 Å from the slab, and at -0.58 eV against the free molecule in rev-vdW-DF2. So no clear barrier over the gas was seen, but the potential may hide one further in. The layer moved by up to 0.5 Å in that relaxation, so a point further in may lie higher.", "rates": {"about": "By transition-state theory, at kT/h over the highest in free energy of the top and the two sides, with no tunnelling, diffusion or count of equivalent paths. Where two fragments meet, a constant is per site, and is to be multiplied by both coverages. The adsorbate's atoms vibrate harmonically on a rigid slab, with imaginary modes and those under 50 cm⁻¹ raised to that, which understates the entropy of what is loosely bound. They leave out the layer's own vibrations and the entropy of its arrangements. The products apart have no energy here, so no rise to them is counted.", "°C": [200, 300, 400], "forward": {"rev-vdW-DF2_zero_point_change_to_the_top_eV": -0.04, "rev-vdW-DF2_prefactor_over_the_top_at_300_°C_per_s": "1.1e+13", "log10_rate_constant_per_s": {"rev-vdW-DF2": [3.1, 4.9, 6.1], "r²SCAN+rVV10": [1.8, 3.8, 5.2], "optB88-vdW": [3.9, 5.5, 6.6], "RPBE": [4.6, 6.1, 7.2], "range": [2.8, 2.3, 2.0], "range_without_RPBE": [2.1, 1.7, 1.4]}}, "from_the_gas": {"about": "Of an ideal gas that is trapped at every collision, and then either leaves or takes this step, on 15 sites a nm². It assumes a free way to where the path begins, which may be a ready hole in the layer, so the real chance may be orders of magnitude lower.", "collisions_per_site_and_s_at_10_Pa": [4100.0, 3800.0, 3500.0], "log10_chance_per_collision_if_the_way_in_is_free": {"rev-vdW-DF2": [0.0, 0.0, 0.0], "r²SCAN+rVV10": [0.0, 0.0, 0.0], "optB88-vdW": [0.0, 0.0, 0.0], "RPBE": [-12.3, -11.3, -10.5], "range": [12.3, 11.3, 10.5], "range_without_RPBE": [0.0, 0.0, 0.0]}}}, "in_rev-vdW-DF2": {"apart": {"Cu(hfac)(cod)*": "Cu to 2 Al; O to 1 Al (×2); C to 1 Al"}, "along_the_path": {"before": {"eV_against_the_top_on_the_structures_mesh": -0.94, "parting_Cu1–C14_Å": 2.15, "bonded": "Cu to 2 Al; O to 1 Al (×2); C to 1 Al"}, "top": {"eV_against_the_top_on_the_structures_mesh": 0.0, "parting_Cu1–C14_Å": 4.13, "bonded": "Cu to 4 Al and 1 Cu; O to 1 Al (×2); C to 1 Al"}, "after": {"eV_against_the_top_on_the_structures_mesh": -0.59, "parting_Cu1–C14_Å": 5.09, "bonded": "Cu to 5 Al and 2 Cu; O to 1 Al (×2); C to 1 Al"}}, "at_the_top": {"bonds_to_the_slab_Å": {"Cu1–Al(s)": [2.31, 2.46, 2.78, 3.0], "Cu1–Cu(s)": [2.48], "O22–Al(s)": [1.82], "C26–Al(s)": [2.18], "O27–Al(s)": [1.76]}, "own_bonds_Å": {"C2–C4": 1.34, "C4–C6": 1.5, "C6–C9": 1.54, "C9–C12": 1.5, "C12–C14": 1.34, "C14–C16": 1.51, "C2–C19": 1.5, "C16–C19": 1.54, "Cu1–O22": 2.13, "O22–C23": 1.36, "C23–C24": 1.35, "C24–C26": 1.48, "C26–O27": 1.41, "C26–C28": 1.53, "C28–F29": 1.37, "C28–F30": 1.36, "C28–F31": 1.36, "C23–C32": 1.51, "C32–F33": 1.36, "C32–F34": 1.35, "C32–F35": 1.37}, "bader_charge_e": -2.77, "bader_charges_e": {"Cu1": -0.38, "C2": -0.05, "C4": -0.04, "C6": 0.06, "C9": 0.05, "C12": -0.06, "C14": -0.04, "C16": 0.06, "C19": 0.05, "O22": -1.33, "C23": 0.54, "C24": -0.02, "C26": 0.09, "O27": -1.31, "C28": 1.68, "F29": -0.66, "F30": -0.62, "F31": -0.64, "C32": 1.7, "F33": -0.62, "F34": -0.63, "F35": -0.64}, "work_function_eV": {"the_layer_alone": 4.44, "with_it": 4.59}, "wavenumbers_cm-1": "44 48 52 56 57 64 68 69 72 73 82 86 95 101 111 125 139 149 193 199 227 229 237 256 269 301 309 320 333 349 353 375 456 460 484 493 497 509 555 608 610 635 644 650 678 699 716 717 785 787 816 834 848 871 881 890 952 957 973 984 987 1001 1006 1022 1045 1064 1074 1078 1101 1128 1139 1166 1169 1192 1222 1240 1249 1259 1295 1301 1324 1327 1341 1371 1383 1389 1404 1434 1470 1628 1652 1659 2744 2849 2906 2911 2955 2965 2975 2979 2992 3013 3025 3045 3091", "to_the_nearest_spectators_Å": ["H5–H(l) 2.18", "H13–H(l) 2.21", "F29–H(l) 2.43"], "structure_Å": "Cu1 0.00 0.00 0.63; C2 2.12 1.49 2.97; H3 1.59 2.19 2.29; C4 3.43 1.74 3.16; H5 3.84 2.60 2.62; C6 4.41 1.00 4.03; H7 5.23 1.69 4.29; H8 3.96 0.69 4.97; C9 5.04 -0.20 3.31; H10 5.82 -0.64 3.96; H11 5.58 0.16 2.42; C12 4.11 -1.30 2.87; H13 4.59 -2.01 2.18; C14 2.84 -1.57 3.19; H15 2.38 -2.44 2.71; C16 1.92 -0.83 4.13; H17 1.12 -1.52 4.44; H18 2.44 -0.55 5.06; C19 1.25 0.41 3.52; H20 0.58 0.06 2.70; H21 0.54 0.85 4.26; O22 -1.71 -0.86 1.56; C23 -2.15 -1.75 2.48; C24 -1.84 -3.06 2.58; H25 -2.38 -3.62 3.35; C26 -0.79 -3.82 1.86; O27 0.30 -3.03 1.45; C28 -0.23 -4.83 2.87; F29 0.83 -5.53 2.37; F30 0.24 -4.24 4.00; F31 -1.17 -5.73 3.25; C32 -3.08 -1.10 3.47; F33 -2.43 -0.16 4.20; F34 -3.65 -1.97 4.34; F35 -4.11 -0.44 2.84; Cu(s) -0.10 1.47 -1.36; Al(s) -2.10 2.07 0.05; Al(s) 0.76 -2.55 -0.18; Al(s) -2.19 -0.73 -0.20; Al(s) 2.00 -0.14 -0.52; Al(s) -1.45 -4.71 -0.01; H(l) 2.79 4.49 2.35; H(l) 4.79 -4.20 2.39; H(l) 0.27 -7.88 2.15"}}, "notes": ["Past the top further bonds part, to give Cu* + cod* + hfac*, so the path doesn't end at the equation's products."], "doubts": ["Some of these results are doubtful; see the notes after them."], "notes_on_the_results": {"doubts": ["Cu(hfac)(cod)*, with the layer, moves an atom of the slab by about 0.89 Å, so it doesn't simply lie on the face as that was cut.", "Cu(hfac)(cod)* is 0.20 eV higher in rev-vdW-DF2 in the lowest pose found with no bond past the usual limit.", "In rev-vdW-DF2 1 of 5 starts of Cu(hfac)(cod)* didn't stay as they were. The lowest of those became Cu(cod)* + hfac*, 0.10 eV below the given state, which may be short-lived.", "On PET-MAD 16 of 112 starts of Cu(hfac)(cod)* broke up, so it may split where it reaches the slab, as most of those starts put it in a ready hole in the layer. Its state is only the lowest that stayed whole.", "On a rigid slab the saddle has no imaginary mode, so its lowest one is left out of the rates.", "The top, with the layer, moves an atom of the slab by about 0.95 Å, so it doesn't simply lie on the face as that was cut."]}, "run_times": ["a search for a fragment's layers with the learned potential PET-MAD (210 atoms): 7,570 s on 16 vCPUs (AMD EPYC).", "anneals by molecular dynamics, and relaxations with a learned potential, and not DFT (138 atoms): 51 s on one shared H100.", "relaxations with a learned potential, and not DFT (138 atoms): 1 s on one shared H100.", "rev-vdW-DF2 relaxation of a slab in our DFT code, 5 runs (138 atoms): 138 to 489 s each on 16 vCPUs (AMD EPYC, Intel Xeon).", "rev-vdW-DF2 single point on a slab in our DFT code, with a search for lower electronic states, 4 runs (138 to 173 atoms): 78 to 311 s each on 16 vCPUs (AMD EPYC, Intel Xeon).", "a search for a fragment's poses with the learned potential PET-MAD (145 atoms): 3,083 s on 16 vCPUs (AMD EPYC).", "a search for a step's saddles with the learned potential PET-MAD, 2 runs (145 to 173 atoms): 2,809 to 3,219 s each on 16 vCPUs (AMD EPYC, Intel Xeon).", "a search for a fragment's poses among spectators with the learned potential PET-MAD (173 atoms): 4,825 s on 16 vCPUs (Intel Xeon).", "rev-vdW-DF2 search for a saddle and its ends in our DFT code, with the learned potential PET-MAD choosing the steps (173 atoms): 1,335 s on 16 vCPUs (AMD EPYC).", "r²SCAN+rVV10 single point on a slab in our DFT code, with a search for lower electronic states, 2 runs (138 to 173 atoms): 581 to 634 s each on 16 vCPUs (Intel Xeon).", "optB88-vdW single point on a slab in our DFT code, with a search for lower electronic states, 2 runs (138 to 173 atoms): 90 to 311 s each on 16 vCPUs (AMD EPYC, Intel Xeon).", "RPBE single point on a slab in our DFT code, with a search for lower electronic states, 2 runs (138 to 173 atoms): 76 to 83 s each on 16 vCPUs (AMD EPYC).", "rev-vdW-DF2 force constants of an adsorbate by finite differences in our DFT code, 6 runs (173 atoms): 886 to 1,741 s each on 16 vCPUs (AMD EPYC, Intel Xeon)."]}